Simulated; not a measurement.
{"formula": "Sr2RhIr", "space_group": "Amm2", "property": "Mössbauer parameters", "of": {"nucleus": "193Ir"}, "method": {"name": "r²SCAN", "program": "dft", "known_error": "These runs use's own PAW data, which differ from the ground state's."}, "notes": ["Spin–orbit coupling is left out, which can move the gradients at and beside Ir. In our tests it moved some heavy elements' by next to nothing, and Bi's in Bi₂Se₃ by over half.", "Where the asymmetry is near 1, the signs and Vzz's axis say little."], "structure": {"cell": {"a": 4.521, "b": 4.759, "c": 10.303}, "sites": [["Sr", "2a", 0, 0, 0], ["Sr", "2b", 0.5, 0, 0.2919], ["Rh", "2a", 0, 0, 0.6829], ["Ir", "2b", 0.5, 0, 0.6055]], "relaxed_in": "r²SCAN", "starting_structure": "a calculated one from the Alexandria database"}, "values": {"sites": {"Ir": {"isomer_shift_mm_per_s": 2.49, "quadrupole_splitting_mm_per_s": 0.85, "Vzz_1e21_V_per_m2": 4.95, "asymmetry": 0.87, "Vzz_axis": "along a"}}}, "ground_state": {"method": "r²SCAN", "program": "dft", "energy_above_hull_meV_per_atom": 28, "magnetic_order": "none"}, "notes_on_the_results": {"notes": ["The parameters are for atoms at rest. Velocities are for the γ ray of 73 keV. The splitting has the sign of eQVzz, for the ground level's tabulated quadrupole moment Q of +751 mb (Stone, IAEA, INDC(NDS)-0833, 2021).", "By Löwdin's projections in the DFT code, Ir's d orbitals hold 8.07 electrons, and dxy + dx²−y² − (dxz + dyz)/2 − dz² is +0.49, with z along the axis of Vzz. These counts move charge from anions to cations, so they compare only between sites with like neighbours, and to about 0.03 electron. A positive imbalance makes Vzz more positive, but uneven p orbitals, which aren't counted, often outweigh it.", "The isomer shift is against Ir metal, from the density at the nucleus by a straight line that is fitted to the measured shifts of 7 sites. So few sites make the known error itself unsure, and five of them are complex ions, which we calculated in salts of our own choice."]}, "run_times": {"this_property": ["r²SCAN single point with electric field gradients (4 atoms, 9,216 k-points): 2.9 min on 4 vCPUs (Intel Xeon).", "r²SCAN single point with electric field gradients on a coarser k-mesh as a check (4 atoms, 3,456 k-points): 63 s on 4 vCPUs (Intel Xeon).", "r²SCAN single point (4 atoms, 2,000 k-points): 50 s on 4 vCPUs (AMD EPYC).", "Together these used 19 vCPU-minutes."]}}